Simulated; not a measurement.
{"material": "amorphous Nd₂O₃ on 3C-SiC", "family": "amorphous insulators on silicon, germanium and other cubic channels", "design": {"channel": "3C-SiC", "host": "Nd", "guest": null, "share": 0.4, "nitrogen": 0}, "what": "one periodic stack of partly crystallised Nd₂O₃ and 3C-SiC(001), with two interfaces", "formula": "Nd30C60O65Si70", "method": "A stack is periodic, with two abrupt interfaces on 3C-SiC(001), and has no native oxide, interlayer, hydrogen or fixed charge. Both of the channel's faces end in Si. The insulator has just enough extra anions to take the electrons of the faces' cut bonds. The insulator was melted and quenched between the faces by the learned potential PET-MAD, with every mass set to 25 u, under restraints that keep the channel whole, its back bonds free of anions, the anions apart and the film unpolarised. Then r²SCAN relaxed it for up to about eight steps at one k-point, with the channel's inner planes held, and lined up the two sides by the potentials at their atoms. The insulator's edges are medians over 6 cells of the glass alone, which PET-MAD quenched and r²SCAN relaxed. They are from PBE0 with 1/ε∞ of exact exchange, in one snapshot of PET-MAD's zero-point and 300 K vibrations. The channel's edges are HSE06's at r²SCAN's lattice, with the valence edge raised as spin–orbit coupling raises r²SCAN's. The code is our DFT code, but for the channel's lattice and spin–orbit shift and the glass's ε∞, which are VASP's.", "check_against_measurements": {"summary": "This method failed its check, against internal photoemission from one group on 12 channels and photoemission from seven groups on silicon. Between channels, a change in the insulator's conduction edge over the channel's valence edge was 0.68 eV off (root mean square), where 0.5 was allowed and predicting no change gives 0.70. A change of insulator was 0.69 eV off for electrons, against 0.64, and 0.87 for holes, against 0.92. Without silica, both were about twice as far off as predicting no change. Against internal photoemission, the conduction edges of insulators other than silica lay 0.5 eV too low on silicon, on average, and 0.5 eV too high on germanium. Barriers for holes were 0.7 eV too high on average, and Al₂O₃'s and HfO₂'s on silicon 0.9 to 2.3 eV too high. Nine of the alloy channels weren't compared, SiGe among them. The channel's gap, which the barrier for electrons subtracts, is unchecked, as are the density, the permittivity and the bonds.", "properties": {}}, "known_limit": "Where our DFT code holds a lanthanide's 4f shell in the core, it uses pslibrary's PAW files with an added f projector. That projector was set by agreement with VASP, so a repeat in VASP isn't wholly independent.", "caveats": ["The potential feels no long-range field, and it sets where the ions near the interface end up, and so the interface's dipole. Melting eight pairs again in r²SCAN moved their mean barriers by up to 0.7 eV, and the standard errors leave that out.", "A stack has a gap if r²SCAN gives it over 0.3 eV at its one k-point. The others are averaged in, and the mean is unsound if they are the majority.", "The learned potential treated Nd as La. DFT has Nd with its 4f shell in the core, so the edges leave out any 4f levels.", "By our own rule, a cell is partly crystallised if its cations' strongest Bragg peak is over half a perfect crystal's. Glassy ones have 0.15 to 0.4 of it, and some lie between.", "The hybrid's gaps of these glasses can miss those of real films by about 2 eV either way. Silica's is 9.9 eV against a measured 8.9 (Afanas'ev and Stesmans, 2000)."], "caution": "Some of these results are doubtful; see the notes after them.", "this_stack": {"electron_barrier_ev": 2.366, "hole_barrier_ev": 0.366, "r2scan_gap_at_one_k_point_ev": 2.166}, "mean_of_all_stacks": {"electron_barrier_ev": 2.502, "hole_barrier_ev": 0.229, "percent_with_a_gap": 100.0}, "partly_crystallised": true, "strongest_bragg_peak_of_the_cations": 0.668, "mean_atom_of_the_channel_faces": {"bonds_to_insulator_anions": 2.0, "bonds_to_insulator_cations": 0.0, "bonds_along_the_face": 0.0, "share_with_under_four_bonds": 0.0}, "largest_force_left_ev_angstrom": 0.301, "quench_ps": 13.8, "structure_from_learned_potential": {"lattice_angstrom": [[8.708, 4.354, 0.0], [-4.354, 8.708, 0.0], [0.0, 0.0, 32.682]], "sites_fractional": [["Si", 0.03, 0.0138, 0.4007], ["Si", 0.3152, 0.1044, 0.3935], ["Si", 0.1855, 0.3955, 0.3948], ["Si", 0.4683, 0.497, 0.4053], ["Si", 0.3846, 0.7962, 0.3939], ["Si", 0.6737, 0.883, 0.4086], ["Si", 0.6025, 0.1996, 0.398], ["Si", 0.8974, 0.2999, 0.3981], ["Si", 0.8313, 0.5982, 0.4057], ["Si", 0.1105, 0.7075, 0.3936], ["C", 0.2501, 0.2508, 0.3636], ["C", 0.3506, 0.9507, 0.363], ["C", 0.4436, 0.6429, 0.3664], ["C", 0.5467, 0.3547, 0.3692], ["C", 0.6525, 0.0422, 0.37], ["C", 0.7492, 0.745, 0.373], ["C", 0.8522, 0.4524, 0.3671], ["C", 0.9551, 0.1514, 0.3667], ["C", 0.0546, 0.8595, 0.3656], ["C", 0.1477, 0.55, 0.3636], ["Si", 0.0994, 0.1999, 0.3314], ["Si", 0.2002, 0.9023, 0.3307], ["Si", 0.2993, 0.5977, 0.3313], ["Si", 0.4023, 0.3028, 0.3323], ["Si", 0.505, 0.9987, 0.3324], ["Si", 0.6009, 0.6957, 0.3351], ["Si", 0.6987, 0.4037, 0.3342], ["Si", 0.802, 0.0963, 0.3344], ["Si", 0.8973, 0.8025, 0.3349], ["Si", 0.9971, 0.4999, 0.3317], ["C", 0.15, 0.05, 0.2998], ["C", 0.45, 0.15, 0.2998], ["C", 0.35, 0.45, 0.2998], ["C", 0.65, 0.55, 0.2998], ["C", 0.55, 0.85, 0.2998], ["C", 0.85, 0.95, 0.2998], ["C", 0.75, 0.25, 0.2998], ["C", 0.05, 0.35, 0.2998], ["C", 0.95, 0.65, 0.2998], ["C", 0.25, 0.75, 0.2998], ["Si", 0.0, 0.0, 0.2665], ["Si", 0.3, 0.1, 0.2665], ["Si", 0.2, 0.4, 0.2665], ["Si", 0.5, 0.5, 0.2665], ["Si", 0.4, 0.8, 0.2665], ["Si", 0.7, 0.9, 0.2665], ["Si", 0.6, 0.2, 0.2665], ["Si", 0.9, 0.3, 0.2665], ["Si", 0.8, 0.6, 0.2665], ["Si", 0.1, 0.7, 0.2665], ["C", 0.25, 0.25, 0.2331], ["C", 0.35, 0.95, 0.2331], ["C", 0.45, 0.65, 0.2331], ["C", 0.55, 0.35, 0.2331], ["C", 0.65, 0.05, 0.2331], ["C", 0.75, 0.75, 0.2331], ["C", 0.85, 0.45, 0.2331], ["C", 0.95, 0.15, 0.2331], ["C", 0.05, 0.85, 0.2331], ["C", 0.15, 0.55, 0.2331], ["Si", 0.1, 0.2, 0.1998], ["Si", 0.2, 0.9, 0.1998], ["Si", 0.3, 0.6, 0.1998], ["Si", 0.4, 0.3, 0.1998], ["Si", 0.5, 1.0, 0.1998], ["Si", 0.6, 0.7, 0.1998], ["Si", 0.7, 0.4, 0.1998], ["Si", 0.8, 0.1, 0.1998], ["Si", 0.9, 0.8, 0.1998], ["Si", 1.0, 0.5, 0.1998], ["C", 0.15, 0.05, 0.1665], ["C", 0.45, 0.15, 0.1665], ["C", 0.35, 0.45, 0.1665], ["C", 0.65, 0.55, 0.1665], ["C", 0.55, 0.85, 0.1665], ["C", 0.85, 0.95, 0.1665], ["C", 0.75, 0.25, 0.1665], ["C", 0.05, 0.35, 0.1665], ["C", 0.95, 0.65, 0.1665], ["C", 0.25, 0.75, 0.1665], ["Si", 0.0, 0.0, 0.1332], ["Si", 0.3, 0.1, 0.1332], ["Si", 0.2, 0.4, 0.1332], ["Si", 0.5, 0.5, 0.1332], ["Si", 0.4, 0.8, 0.1332], ["Si", 0.7, 0.9, 0.1332], ["Si", 0.6, 0.2, 0.1332], ["Si", 0.9, 0.3, 0.1332], ["Si", 0.8, 0.6, 0.1332], ["Si", 0.1, 0.7, 0.1332], ["C", 0.25, 0.25, 0.0999], ["C", 0.35, 0.95, 0.0999], ["C", 0.45, 0.65, 0.0999], ["C", 0.55, 0.35, 0.0999], ["C", 0.65, 0.05, 0.0999], ["C", 0.75, 0.75, 0.0999], ["C", 0.85, 0.45, 0.0999], ["C", 0.95, 0.15, 0.0999], ["C", 0.05, 0.85, 0.0999], ["C", 0.15, 0.55, 0.0999], ["Si", 0.0957, 0.1974, 0.0651], ["Si", 0.1979, 0.9007, 0.0679], ["Si", 0.302, 0.5985, 0.0673], ["Si", 0.4039, 0.3023, 0.0654], ["Si", 0.5003, 0.0043, 0.068], ["Si", 0.5981, 0.7016, 0.0682], ["Si", 0.6961, 0.4, 0.0651], ["Si", 0.8033, 0.1012, 0.0648], ["Si", 0.9029, 0.799, 0.0679], ["Si", 0.999, 0.4953, 0.0668], ["C", 0.148, 0.0445, 0.0316], ["C", 0.4535, 0.1501, 0.032], ["C", 0.3544, 0.4529, 0.0302], ["C", 0.6435, 0.5571, 0.0329], ["C", 0.5498, 0.8543, 0.036], ["C", 0.8606, 0.945, 0.0323], ["C", 0.746, 0.2512, 0.0286], ["C", 0.0444, 0.346, 0.0296], ["C", 0.9506, 0.6477, 0.0351], ["C", 0.2484, 0.7502, 0.0358], ["Si", 0.0152, 0.9653, 0.9947], ["Si", 0.2982, 0.105, 0.0022], ["Si", 0.2015, 0.3952, 0.9999], ["Si", 0.4942, 0.5353, 0.9956], ["Si", 0.3919, 0.8214, 0.006], ["Si", 0.7053, 0.8907, 0.0051], ["Si", 0.6038, 0.1731, 0.9946], ["Si", 0.8849, 0.3215, 0.9933], ["Si", 0.7959, 0.6134, 0.0037], ["Si", 0.1063, 0.6804, 0.0037], ["Nd", 0.3795, 0.8312, 0.7722], ["O", 0.7463, 0.7527, 0.9773], ["Nd", 0.7145, 0.398, 0.9101], ["O", 0.3193, 0.6075, 0.8885], ["O", 0.9837, 0.6649, 0.4228], ["O", 0.8469, 0.1524, 0.6225], ["Nd", 0.7457, 0.6683, 0.8228], ["O", 0.6952, 0.8577, 0.547], ["O", 0.1527, 0.542, 0.9765], ["O", 0.48, 0.2591, 0.5237], ["O", 0.5987, 0.9519, 0.8926], ["O", 0.0455, 0.3498, 0.4223], ["O", 0.3508, 0.9606, 0.9771], ["O", 0.3336, 0.4312, 0.7665], ["O", 0.7249, 0.2017, 0.8683], ["Nd", 0.0772, 0.5573, 0.4942], ["O", 0.0617, 0.3311, 0.7762], ["O", 0.2002, 0.3468, 0.6117], ["O", 0.4997, 0.9872, 0.6498], ["O", 0.1845, 0.0617, 0.4224], ["Nd", 0.8054, 0.6515, 0.577], ["O", 0.5427, 0.4913, 0.951], ["O", 0.5575, 0.23, 0.9507], ["O", 0.5372, 0.5428, 0.447], ["O", 0.2116, 0.6839, 0.8115], ["Nd", 0.4424, 0.7488, 0.6616], ["O", 0.6016, 0.5574, 0.5403], ["Nd", 0.9922, 0.9833, 0.6496], ["O", 0.3146, 0.9043, 0.8853], ["O", 0.8703, 0.2565, 0.9484], ["Nd", 0.3744, 0.4526, 0.5647], ["O", 0.4339, 0.6906, 0.978], ["O", 0.1917, 0.9777, 0.7854], ["O", 0.5092, 0.8445, 0.4227], ["O", 0.779, 0.1692, 0.5311], ["O", 0.9397, 0.9961, 0.4395], ["Nd", 0.9669, 0.9257, 0.7808], ["O", 0.1859, 0.3601, 0.5226], ["Nd", 0.1502, 0.76, 0.8771], ["O", 0.27, 0.7133, 0.712], ["O", 0.4768, 0.0694, 0.7598], ["O", 0.9085, 0.4553, 0.6102], ["O", 0.9044, 0.6937, 0.7663], ["O", 0.6486, 0.4504, 0.8212], ["O", 0.2941, 0.6557, 0.6091], ["O", 0.948, 0.7438, 0.635], ["O", 0.9971, 0.0347, 0.9515], ["O", 0.0004, 0.7457, 0.5341], ["Nd", 0.8834, 0.9557, 0.5064], ["O", 0.9696, 0.4928, 0.7003], ["O", 0.6654, 0.0212, 0.9766], ["Nd", 0.8019, 0.6888, 0.6992], ["O", 0.8126, 0.1058, 0.7703], ["O", 0.6508, 0.6101, 0.6438], ["Nd", 0.8211, 0.0229, 0.9021], ["O", 0.8418, 0.4825, 0.976], ["Nd", 0.2704, 0.2014, 0.7764], ["Nd", 0.1006, 0.5484, 0.6427], ["O", 0.9193, 0.8719, 0.849], ["Nd", 0.6891, 0.3832, 0.4967], ["O", 0.898, 0.4569, 0.5277], ["Nd", 0.4265, 0.1036, 0.8974], ["Nd", 0.9925, 0.2716, 0.5677], ["Nd", 0.1274, 0.5598, 0.7569], ["O", 0.7978, 0.5296, 0.4486], ["Nd", 0.6416, 0.0321, 0.7097], ["O", 0.065, 0.8096, 0.975], ["O", 0.7223, 0.6267, 0.8898], ["Nd", 0.286, 0.1543, 0.4979], ["O", 0.5182, 0.7214, 0.8229], ["O", 0.5075, 0.278, 0.6103], ["O", 0.6953, 0.2735, 0.7048], ["O", 0.5825, 0.7936, 0.7206], ["O", 0.4085, 0.2398, 0.8384], ["Nd", 0.5902, 0.0815, 0.568], ["Nd", 0.3175, 0.166, 0.6486], ["Nd", 0.4011, 0.5025, 0.83], ["O", 0.7197, 0.8748, 0.4558], ["Nd", 0.5113, 0.7364, 0.9054], ["Nd", 0.2154, 0.84, 0.561], ["Nd", 0.5272, 0.7488, 0.4998], ["O", 0.4524, 0.1519, 0.4222], ["O", 0.2476, 0.7501, 0.4208], ["O", 0.3151, 0.4381, 0.4234], ["O", 0.8647, 0.9203, 0.706], ["O", 0.2522, 0.2476, 0.9755], ["O", 0.1287, 0.1454, 0.6956], ["Nd", 0.6405, 0.2252, 0.8042], ["O", 0.4057, 0.9587, 0.529], ["O", 0.7493, 0.2491, 0.4229], ["Nd", 0.9358, 0.2602, 0.7241], ["O", 0.3016, 0.6521, 0.5194], ["Nd", 0.7047, 0.3615, 0.6415], ["O", 0.0991, 0.0576, 0.5309], ["O", 0.205, 0.9968, 0.6168]]}, "structure_after_r2scan": {"lattice_angstrom": [[8.708, 4.354, 0.0], [-4.354, 8.708, 0.0], [0.0, 0.0, 32.682]], "sites_fractional": [["Si", 0.028, 0.0136, 0.4023], ["Si", 0.3147, 0.1046, 0.3945], ["Si", 0.1869, 0.396, 0.3951], ["Si", 0.47, 0.4968, 0.4051], ["Si", 0.3853, 0.7965, 0.3946], ["Si", 0.6744, 0.8784, 0.4094], ["Si", 0.6018, 0.1986, 0.3982], ["Si", 0.897, 0.3008, 0.3989], ["Si", 0.8309, 0.595, 0.4066], ["Si", 0.1105, 0.7072, 0.3944], ["C", 0.2499, 0.2504, 0.3639], ["C", 0.3505, 0.9509, 0.3635], ["C", 0.4438, 0.6437, 0.3666], ["C", 0.5468, 0.3538, 0.3689], ["C", 0.6523, 0.0407, 0.3703], ["C", 0.7492, 0.7427, 0.3732], ["C", 0.8522, 0.4518, 0.3671], ["C", 0.9549, 0.1511, 0.3675], ["C", 0.0543, 0.8596, 0.3663], ["C", 0.1478, 0.5504, 0.3639], ["Si", 0.0991, 0.1996, 0.332], ["Si", 0.1999, 0.9025, 0.3313], ["Si", 0.2994, 0.5978, 0.3317], ["Si", 0.4019, 0.3026, 0.3326], ["Si", 0.5047, 0.9984, 0.3329], ["Si", 0.6009, 0.6956, 0.3354], ["Si", 0.6989, 0.4033, 0.3345], ["Si", 0.8018, 0.0959, 0.335], ["Si", 0.8974, 0.802, 0.3355], ["Si", 0.9973, 0.5, 0.3321], ["C", 0.15, 0.05, 0.2998], ["C", 0.45, 0.15, 0.2998], ["C", 0.35, 0.45, 0.2998], ["C", 0.65, 0.55, 0.2998], ["C", 0.55, 0.85, 0.2998], ["C", 0.85, 0.95, 0.2998], ["C", 0.75, 0.25, 0.2998], ["C", 0.05, 0.35, 0.2998], ["C", 0.95, 0.65, 0.2998], ["C", 0.25, 0.75, 0.2998], ["Si", 0.0, 0.0, 0.2665], ["Si", 0.3, 0.1, 0.2665], ["Si", 0.2, 0.4, 0.2665], ["Si", 0.5, 0.5, 0.2665], ["Si", 0.4, 0.8, 0.2665], ["Si", 0.7, 0.9, 0.2665], ["Si", 0.6, 0.2, 0.2665], ["Si", 0.9, 0.3, 0.2665], ["Si", 0.8, 0.6, 0.2665], ["Si", 0.1, 0.7, 0.2665], ["C", 0.25, 0.25, 0.2331], ["C", 0.35, 0.95, 0.2331], ["C", 0.45, 0.65, 0.2331], ["C", 0.55, 0.35, 0.2331], ["C", 0.65, 0.05, 0.2331], ["C", 0.75, 0.75, 0.2331], ["C", 0.85, 0.45, 0.2331], ["C", 0.95, 0.15, 0.2331], ["C", 0.05, 0.85, 0.2331], ["C", 0.15, 0.55, 0.2331], ["Si", 0.1, 0.2, 0.1998], ["Si", 0.2, 0.9, 0.1998], ["Si", 0.3, 0.6, 0.1998], ["Si", 0.4, 0.3, 0.1998], ["Si", 0.5, 1.0, 0.1998], ["Si", 0.6, 0.7, 0.1998], ["Si", 0.7, 0.4, 0.1998], ["Si", 0.8, 0.1, 0.1998], ["Si", 0.9, 0.8, 0.1998], ["Si", 1.0, 0.5, 0.1998], ["C", 0.15, 0.05, 0.1665], ["C", 0.45, 0.15, 0.1665], ["C", 0.35, 0.45, 0.1665], ["C", 0.65, 0.55, 0.1665], ["C", 0.55, 0.85, 0.1665], ["C", 0.85, 0.95, 0.1665], ["C", 0.75, 0.25, 0.1665], ["C", 0.05, 0.35, 0.1665], ["C", 0.95, 0.65, 0.1665], ["C", 0.25, 0.75, 0.1665], ["Si", 0.0, 0.0, 0.1332], ["Si", 0.3, 0.1, 0.1332], ["Si", 0.2, 0.4, 0.1332], ["Si", 0.5, 0.5, 0.1332], ["Si", 0.4, 0.8, 0.1332], ["Si", 0.7, 0.9, 0.1332], ["Si", 0.6, 0.2, 0.1332], ["Si", 0.9, 0.3, 0.1332], ["Si", 0.8, 0.6, 0.1332], ["Si", 0.1, 0.7, 0.1332], ["C", 0.25, 0.25, 0.0999], ["C", 0.35, 0.95, 0.0999], ["C", 0.45, 0.65, 0.0999], ["C", 0.55, 0.35, 0.0999], ["C", 0.65, 0.05, 0.0999], ["C", 0.75, 0.75, 0.0999], ["C", 0.85, 0.45, 0.0999], ["C", 0.95, 0.15, 0.0999], ["C", 0.05, 0.85, 0.0999], ["C", 0.15, 0.55, 0.0999], ["Si", 0.0956, 0.1975, 0.0647], ["Si", 0.1971, 0.901, 0.0671], ["Si", 0.3025, 0.599, 0.0669], ["Si", 0.4038, 0.3022, 0.0651], ["Si", 0.5002, 0.0039, 0.0675], ["Si", 0.5976, 0.7019, 0.0681], ["Si", 0.6965, 0.3999, 0.0648], ["Si", 0.8027, 0.101, 0.0643], ["Si", 0.9026, 0.7993, 0.0676], ["Si", 0.9989, 0.496, 0.0667], ["C", 0.1449, 0.0453, 0.0311], ["C", 0.4522, 0.1504, 0.0323], ["C", 0.3553, 0.4535, 0.0306], ["C", 0.6438, 0.5571, 0.0338], ["C", 0.5489, 0.8531, 0.0361], ["C", 0.8574, 0.9446, 0.0329], ["C", 0.7469, 0.2516, 0.0284], ["C", 0.0449, 0.3477, 0.0306], ["C", 0.9507, 0.6478, 0.0356], ["C", 0.2493, 0.7499, 0.0359], ["Si", 0.0078, 0.9649, 0.9945], ["Si", 0.2969, 0.1046, 0.0018], ["Si", 0.2016, 0.3959, 0.0006], ["Si", 0.4964, 0.5346, 0.9961], ["Si", 0.3921, 0.8203, 0.0054], ["Si", 0.7036, 0.8909, 0.0046], ["Si", 0.602, 0.1734, 0.9949], ["Si", 0.8896, 0.3231, 0.9936], ["Si", 0.7956, 0.6133, 0.0043], ["Si", 0.1062, 0.6816, 0.0038], ["Nd", 0.4019, 0.8207, 0.7612], ["O", 0.7458, 0.7511, 0.9781], ["Nd", 0.7155, 0.3807, 0.9135], ["O", 0.3367, 0.6109, 0.8774], ["O", 0.9842, 0.6626, 0.4236], ["O", 0.8249, 0.1367, 0.6137], ["Nd", 0.7595, 0.6553, 0.8171], ["O", 0.6852, 0.849, 0.5459], ["O", 0.1528, 0.542, 0.9778], ["O", 0.4691, 0.2514, 0.5211], ["O", 0.6472, 0.9176, 0.8942], ["O", 0.0462, 0.3512, 0.4226], ["O", 0.3499, 0.9598, 0.9781], ["O", 0.3532, 0.4055, 0.7625], ["O", 0.7124, 0.1908, 0.8675], ["Nd", 0.0581, 0.547, 0.4927], ["O", 0.0854, 0.3126, 0.7714], ["O", 0.1877, 0.332, 0.6068], ["O", 0.4916, 0.9811, 0.6476], ["O", 0.1848, 0.0633, 0.424], ["Nd", 0.7943, 0.6387, 0.5754], ["O", 0.5495, 0.4908, 0.9522], ["O", 0.5566, 0.2302, 0.9507], ["O", 0.5429, 0.5398, 0.4465], ["O", 0.2559, 0.6668, 0.7979], ["Nd", 0.4481, 0.7391, 0.6544], ["O", 0.5902, 0.5494, 0.5387], ["Nd", 0.9757, 0.9752, 0.6421], ["O", 0.3558, 0.9067, 0.8848], ["O", 0.8889, 0.2637, 0.9482], ["Nd", 0.3597, 0.4422, 0.5603], ["O", 0.4352, 0.6891, 0.9775], ["O", 0.2055, 0.9539, 0.7895], ["O", 0.509, 0.8434, 0.4241], ["O", 0.768, 0.1624, 0.5257], ["O", 0.9404, 0.9973, 0.4416], ["Nd", 0.9785, 0.9173, 0.7719], ["O", 0.1706, 0.3503, 0.5188], ["Nd", 0.1947, 0.7847, 0.8548], ["O", 0.2918, 0.692, 0.7057], ["O", 0.4874, 0.0657, 0.7558], ["O", 0.8958, 0.4407, 0.6084], ["O", 0.9174, 0.6908, 0.7616], ["O", 0.6706, 0.4469, 0.8008], ["O", 0.2885, 0.642, 0.6048], ["O", 0.9388, 0.7319, 0.6314], ["O", 0.9723, 0.0256, 0.9513], ["O", 0.9897, 0.7363, 0.5324], ["Nd", 0.8733, 0.9471, 0.507], ["O", 0.9891, 0.4856, 0.6972], ["O", 0.6587, 0.022, 0.9778], ["Nd", 0.8095, 0.6832, 0.6949], ["O", 0.8287, 0.0995, 0.7682], ["O", 0.6505, 0.5975, 0.6401], ["Nd", 0.8506, 0.0112, 0.8915], ["O", 0.84, 0.4826, 0.9769], ["Nd", 0.2877, 0.1866, 0.782], ["Nd", 0.0915, 0.5359, 0.6363], ["O", 0.9463, 0.8617, 0.8428], ["Nd", 0.6783, 0.3796, 0.496], ["O", 0.8818, 0.4499, 0.5271], ["Nd", 0.4889, 0.0915, 0.892], ["Nd", 0.9768, 0.2646, 0.5641], ["Nd", 0.1584, 0.5354, 0.749], ["O", 0.8047, 0.5199, 0.4491], ["Nd", 0.6439, 0.0244, 0.7033], ["O", 0.0638, 0.8126, 0.9769], ["O", 0.6939, 0.5836, 0.881], ["Nd", 0.2717, 0.1418, 0.4983], ["O", 0.5434, 0.723, 0.8093], ["O", 0.4977, 0.2663, 0.6077], ["O", 0.7115, 0.2591, 0.7001], ["O", 0.5905, 0.7878, 0.7123], ["O", 0.4332, 0.2367, 0.8361], ["Nd", 0.584, 0.0797, 0.5647], ["Nd", 0.3004, 0.1449, 0.6421], ["Nd", 0.4354, 0.5057, 0.8203], ["O", 0.7236, 0.8618, 0.4559], ["Nd", 0.5172, 0.7184, 0.9056], ["Nd", 0.2051, 0.8245, 0.5574], ["Nd", 0.5188, 0.7422, 0.5005], ["O", 0.4525, 0.1519, 0.4225], ["O", 0.2476, 0.7514, 0.4211], ["O", 0.3172, 0.439, 0.4232], ["O", 0.8636, 0.914, 0.7008], ["O", 0.2498, 0.2491, 0.9773], ["O", 0.1059, 0.1257, 0.6857], ["Nd", 0.6518, 0.2207, 0.7972], ["O", 0.3939, 0.9483, 0.5277], ["O", 0.7473, 0.2498, 0.4232], ["Nd", 0.9467, 0.2547, 0.7204], ["O", 0.2929, 0.6409, 0.5163], ["Nd", 0.6942, 0.3494, 0.6381], ["O", 0.085, 0.0468, 0.5311], ["O", 0.1938, 0.9691, 0.614]]}, "definitions": "The barrier for holes is the channel's valence edge less the insulator's, and that for electrons is the insulator's conduction edge less the channel's. By our own rule, the glass's valence edge passes over one filled level for every 20 anions, which in oxides usually puts it 0.2 to 0.7 eV under the highest, and with nitrogen can put it further. Its conduction edge passes over up to as many empty levels that are spread over fewer than ten atoms.", "notes_on_the_results": {"caveats": ["Half or more of this design's stacks partly crystallised, so its mean barriers aren't those of a wholly amorphous insulator."]}, "run_times": ["r²SCAN and HSE06 on the channel's crystal in our DFT code (8 atoms): 9 s on 16 vCPUs (AMD EPYC).", "melt, quench and vibrations of the glass with PET-MAD, 6 runs (95 atoms): 1,860 to 2,078 s each on 4 vCPUs (AMD EPYC).", "r²SCAN relaxation of the glass in our DFT code, 6 runs (95 atoms): 143 to 691 s each on 16 vCPUs (AMD EPYC, Intel Xeon).", "levels of the glass in our DFT code, once with HSE06 and twice with dielectric-dependent PBE0, 6 runs (95 atoms): 255 to 420 s each on 16 vCPUs (AMD EPYC, Intel Xeon).", "melt and quench of the insulator on the channel with PET-MAD, 10 runs (225 atoms): 916 to 1,256 s each on 16 vCPUs (AMD EPYC).", "r²SCAN relaxation of the stack in our DFT code, 10 runs (225 atoms): 116 to 442 s each on 16 vCPUs (AMD EPYC, Intel Xeon)."]}